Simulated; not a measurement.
{"formula": "TiSe2", "space_group": "P-3m1", "property": "the elastic constants, and the bulk, shear and Young's moduli", "method": {"name": "small strains, starting from the crystal as relaxed in SCAN", "program": "VASP 6.6.1", "run_in": "SCAN", "as_run": ["VASP strained the relaxed crystal, in SCAN."], "by_quantity": ["bulk modulus: SCAN, Hill's mean"], "in_general": "The cell is strained slightly along each independent direction, its atoms are relaxed, and the elastic constants are read from the stresses, in the ground state's own method and magnetic order. The moduli are Hill's means for a dense polycrystal at 0 K. They say how a perfect crystal gives at first, and nothing of when it yields or breaks. Our DFT code, VASP or ABINIT gives the forces and stresses, and our own scripts fit the constants to them. Outside our DFT code they also relax the atoms, and they correct VASP's stress for its cutoff."}, "notes": ["VASP strained the relaxed crystal, in SCAN."], "caution": "Some of these results are doubtful; see the notes after them.", "structure": {"cell": {"a": 3.553, "c": 6.243}, "sites": [["Ti", "1a", 0, 0, 0], ["Se", "2d", "1/3", "2/3", 0.2428]], "relaxed_in": "SCAN", "starting_structure": "a measured one from the Crystallography Open Database"}, "values": {"bulk_modulus_in_GPa": 29, "shear_modulus_in_GPa": 20, "Young's_modulus_in_GPa": 49}, "notes_on_the_results": {"notes": ["Elastic constants in GPa (atoms relaxed under strains of about 2%, x along a and y in the plane of a and b): C₁₁ = 112, C₁₂ = 24.1, C₁₃ = 8.1, C₃₃ = 26.1, C₄₄ = 8.2, C₁₄ = −2.5.", "A polycrystal, by Hill's mean: bulk modulus 29.4 GPa, shear modulus 20.0 GPa, Young's modulus 48.9 GPa, Poisson's ratio 0.22. The crystal is so anisotropic that the mean is only a rough guide, since Reuss's and Voigt's bounds put the bulk modulus between 22.0 and 36.7 GPa and the shear modulus between 13.9 and 26.1 GPa."]}, "run_times": {"this_calculation": ["The learned potential PET-OMat, finite-difference Hessian to precondition DFT's relaxation, 4 runs (3 atoms): 8 s each on 4 vCPUs (Intel Xeon), summing to 32 s.", "VASP, SCAN relaxation in a fixed cell for the elastic constants, 4 runs (3 atoms, 5,292 k-points): from 4.1 min (2 steps) to 8.8 min (3 steps) on 32 vCPUs, summing to 26 min.", "Together these used 14 vCPU-hours."]}}